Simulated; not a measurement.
{"formula": "GaPO4", "space_group": "R-3", "property": "electric field gradients and quadrupole couplings", "method": {"name": "r²SCAN", "program": "dft", "known_error": "In our tests on 74 crystals, 83 quadrupole couplings of various elements lay typically 10% from the measured ones, and within 25% four times in five, though small ones can be far off."}, "notes": ["The gradients are for atoms at rest. Vzz is the tensor's principal value of largest size. A coupling is the size of eQVzz/h, for the isotope's tabulated quadrupole moment Q (Stone, IAEA, INDC(NDS)-0833, 2021). A site's number counts its element's sites in the structure's order.", "The remaining notes are on the crystal's structure and ground state.", "The gap in r²SCAN is typically 20 to 30% too narrow, by our tests."], "caution": "The crystal's structure or ground state is in some doubt; see the notes after the results.", "values": {"sites": {"Ga": {"Vzz_1e21_V_per_m2": 1.67, "asymmetry": 0.71, "Vzz_axis": "at 28° to its shortest bond (to O)", "isotope": "69Ga", "quadrupole_coupling_size_MHz": 6.89, "highest_NQR_line_MHz": 3.72}, "P": {"Vzz_1e21_V_per_m2": 0.75, "asymmetry": 0.5}, "O1": {"Vzz_1e21_V_per_m2": 11.1, "asymmetry": 0.37, "isotope": "17O", "quadrupole_coupling_size_MHz": 6.9, "highest_NQR_line_MHz": 2.02}, "O2": {"Vzz_1e21_V_per_m2": 13.3, "asymmetry": 0.05, "isotope": "17O", "quadrupole_coupling_size_MHz": 8.23, "highest_NQR_line_MHz": 2.47}, "O3": {"Vzz_1e21_V_per_m2": 11.2, "asymmetry": 0.36, "isotope": "17O", "quadrupole_coupling_size_MHz": 6.93, "highest_NQR_line_MHz": 2.03}, "O4": {"Vzz_1e21_V_per_m2": 11.8, "asymmetry": 0.34, "isotope": "17O", "quadrupole_coupling_size_MHz": 7.31, "highest_NQR_line_MHz": 2.15}}}, "structure": {"cell": {"a": 13.738, "c": 15.501}, "sites": [["Ga", "18f", 0.0057, 0.2286, 0.405], ["P", "18f", 0.0044, 0.2286, 0.6032], ["O", "18f", 0.0049, 0.2779, 0.514], ["O", "18f", 0.0156, 0.6307, 0.9975], ["O", "18f", 0.0713, 0.9001, 0.3987], ["O", "18f", 0.0768, 0.5331, 0.296]], "relaxed_in": "r²SCAN", "starting_structure": "a calculated one from the Materials Cloud three-dimensional crystals database, as copied in the data set Massive Atomic Diversity"}, "ground_state": {"method": "r²SCAN", "program": "dft", "energy_above_hull_meV_per_atom": 41, "magnetic_order": "none"}, "notes_on_the_results": {"notes": ["By Löwdin's projections, Ga's p orbital along the axis of Vzz holds 0.37 electrons, and the two across it 0.37 each on average. These counts move charge from anions to cations, so they compare only between sites with like neighbours, and to about 0.03 electron. In our tests an imbalance of under 0.2 electron followed the gradient poorly.", "The remaining notes are on the crystal's structure and ground state.", "The crystal lies 41 meV per atom above another structure of this formula, a measured one (COD 1518035) in space group P3_121."]}, "run_times": {"this_property": ["r²SCAN single point with electric field gradients (36 atoms, 54 k-points): 13 s on 16 vCPUs (AMD EPYC).", "r²SCAN single point (36 atoms, 54 k-points): 20 s on 16 vCPUs (AMD EPYC).", "Together these used 8.8 vCPU-minutes."]}}